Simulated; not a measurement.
{"formula": "Er6CoTe2", "space_group": "Amm2", "property": "orbital make-up of the electronic states", "method": {"name": "r²SCAN+rVV10, with Löwdin's projections of the states", "program": "our DFT code", "known_error": "In our tests on 61 crystals, our DFT code and VASP agreed within 0.05 eV on a centre and 1 point on a share nine times in ten, but another choice of orbitals often changes a share by 10 to 60% of itself, and typically moves a centre by 0.1 eV, or by 0.3 for an early metal's d and 0.7 for a metal's p."}, "notes": ["Our DFT code projects the states on free atoms' orbitals, made orthogonal by Löwdin's method, and our own script averages over energy, so counts and shares are approximate.", "A shell's centre is the mean energy of the middle 80% of its filled states, over all its element's atoms, and its marks are the means around their 10% and 90% points. Its count includes its share of the bonds, so a formally empty shell has one too.", "Energies are from the Fermi level, and states are counted down to −12 eV, or −17 for Er 5d, Te 5s and Te 5p. A shell may have gaps between its marks, so its centre is a mean and needn't be a level. Weight in a distant band can pull a mark far out, and the centre too.", "Densities of states are of both spins, and are converged to about 5%, except beside narrow peaks and in dips. Those at the Fermi level are averaged over about 0.1 eV, so beside a steep edge they take in its tail.", "The rest of the states lies in shells that aren't named, such as most elements' outer s, or in no orbital, as between the atoms. Most metals' empty p shells aren't projected on, so their neighbours' counts and shares take in part of that weight.", "The d shell of Er is wide enough to take in part of the neighbours' states, so its weight in the filled states and at the Fermi level can be too high.", "These states are calculated without spin–orbit coupling, which would split Te 5p.", "The remaining notes are on the crystal's structure and ground state.", "Er is calculated as trivalent, with its 4f electrons held in the core, so their moment and levels are left out. Its PAW file is pslibrary's, regenerated with an added f projector that was set by agreement with VASP.", "r²SCAN+rVV10 can give a metal moments that are too large, or that the real one lacks, and can choose the wrong order."], "caution": "The crystal's structure or ground state is in some doubt; see the notes after the results.", "structure": {"cell": {"a": 3.888, "b": 14.305, "c": 8.11}, "sites": [["Er", "2a", 0, 0, 0], ["Er", "2b", 0.5, 0, 0.379], ["Er", "4d", 0, 0.1999, 0.4098], ["Er", "4e", 0.5, 0.1197, 0.7234], ["Co", "2a", 0, 0, 0.6365], ["Te", "4e", 0.5, 0.1653, 0.1089]], "relaxed_in": "r²SCAN+rVV10", "starting_structure": "a calculated one from the Materials Project"}, "values": {"filled_shells": {"Er 5d": {"electrons_per_atom": 2.2, "centre_eV": -1.8, "lower_mark_eV": -5.7, "upper_mark_eV": -0.2}, "Co 3d": {"electrons_per_atom": 7.9, "centre_eV": -1.83, "lower_mark_eV": -2.4, "upper_mark_eV": -0.8}, "Te 5s": {"electrons_per_atom": 1.6, "centre_eV": -12.68, "lower_mark_eV": -13.0, "upper_mark_eV": -11.3}, "Te 5p": {"electrons_per_atom": 4.3, "centre_eV": -4.52, "lower_mark_eV": -5.7, "upper_mark_eV": -2.5}}, "states_at_the_fermi_level_per_eV_per_atom": 0.85, "mean_states_per_eV_per_atom_in_ranges_from_the_fermi_level": {"−1.5 to 0 eV": 0.8, "−0.3 to 0 eV": 0.88, "0 to 0.3 eV": 0.77, "0 to 1.5 eV": 0.77}, "shares_at_the_fermi_level_percent": {"Er 5d": 77, "Co 3d": 10, "Te 5p": 1, "the rest": 12}, "states_at_the_fermi_level_per_eV_per_atom_of_its_element": {"Er 5d": 0.98, "Co 3d": 0.73, "Te 5s": 0.009, "Te 5p": 0.054}}, "ground_state": {"method": "r²SCAN+rVV10", "program": "our DFT code", "energy_above_hull_meV_per_atom": 10, "magnetic_order_without_4f_moments": "antiferromagnetic", "kind_of_order_is_decided_in_this_method": false}, "notes_on_the_results": {"notes": ["Within 1.5 eV of the Fermi level the density of states, per eV and atom and averaged over about 0.1 eV, is highest (1.14) at the lower end of that range. Within 1.5 eV of the Fermi level it is lowest (0.61) at +1.05 eV.", "The remaining notes are on the crystal's structure and ground state.", "The crystal's relaxation began in space group P-62m with 9 atoms in the primitive cell, and didn't keep that symmetry.", "The magnetic order is undecided, since the lowest states are too close to rank with confidence.", "A further run with spin–orbit coupling ended with markedly other moments than the ground state's, which may or may not be the coupling's doing.", "Its lanthanide's own metal may have a lower magnetic order or stacking than we have counted, which could raise the energy above the hull slightly."]}, "run_times": {"this_property": ["Our DFT code, r²SCAN+rVV10 single point with density of states, 2 runs (18 atoms, 135 k-points, 680-point k-mesh for the density of states, spin-polarised): 4.6 to 6.3 min each on 16 vCPUs (AMD EPYC)."]}}